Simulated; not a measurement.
{"formula": "Hf2ZrTiN", "space_group": "P4/mmm", "property": "plasma frequency and Fermi velocity", "method": {"name": "r²SCAN", "program": "The DFT code and BoltzTraP2 26.3.1", "known_error": "In our tests on 28 metals, its plasma frequencies missed the measured ones by 13% in the median and were mostly too high, most of all in the magnets Fe and FeSn, at 1.7 and 2.6 times the measured."}, "notes": ["BoltzTraP2 interpolated the bands from 114 irreducible k-points. The sums over the Fermi surface are at 300 K, without spin–orbit coupling. The plasma frequency is Drude's, unscreened. All electrons are taken to have one mean free path λ, which isn't calculated. Correlations that make electrons heavier are left out.", "These are the figures of the magnetic order that is given, and can change much with that order.", "The remaining notes are on the crystal's structure and ground state.", "r²SCAN can give a metal moments that are too large, or that the real one lacks, and can choose the wrong order."], "structure": {"cell": {"a": 4.425, "c": 4.549}, "sites": [["Hf", "2e", 0, 0.5, 0.5], ["Zr", "1a", 0, 0, 0], ["Ti", "1c", 0.5, 0.5, 0], ["N", "1b", 0, 0, 0.5]], "relaxed_in": "r²SCAN", "starting_structure": "a calculated one from the Alexandria database"}, "values": {"plasma_frequency_eV": 2.84, "rms_fermi_velocity_1e5_m_per_s": 3.07, "resistivity_times_mean_free_path_1e-16_ohm_m2": 19.6, "lowest_plasma_frequency_eV": 2.83, "highest_plasma_frequency_eV": 2.84, "resistivity_times_mean_free_path_along_best_axis_1e-16_ohm_m2": 19.4, "resistivity_times_mean_free_path_along_worst_axis_1e-16_ohm_m2": 19.6}, "ground_state": {"method": "r²SCAN", "program": "dft", "energy_above_hull_meV_per_atom": 95, "magnetic_order": "antiferromagnetic"}, "notes_on_the_results": {"notes": ["The plasma frequency is 2.84 eV in the ab plane and 2.83 along c, with a root mean square of 2.84. On their own k-mesh, these sums have 0.58 states per eV and atom at the Fermi level.", "The resistivity times λ is 19.6 × 10⁻¹⁶ Ω m² in the ab plane and 19.4 along c, with a harmonic mean of 19.6."]}, "run_times": {"this_property": ["r²SCAN single point with band energies, 3 runs (10 atoms, 8×8×8 k-mesh, spin-polarised): from 30 s (bands at 50 k-points) to 61 s (bands at 320 k-points) on 16 vCPUs (Intel Xeon), summing to 2.1 min.", "BoltzTraP2, band interpolation and Boltzmann transport, 2 runs (10 atoms, 12 bands): 4 s (50 irreducible k-points) and 5 s (114 irreducible k-points) on 4 vCPUs (AMD EPYC).", "Together these used 35 vCPU-minutes."]}}